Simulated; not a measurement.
{"formula": "SrIrIn5", "space_group": "P4/mmm", "property": "surface energy and work function", "of": {"face": "(1 0 0)", "terminations": ["3 In, with SrIrIn2 at 2.36 Å beneath it as cut", "SrIrIn2, with 3 In at 2.36 Å beneath it as cut"]}, "method": {"name": "r²SCAN on a slab", "program": "dft", "known_error": "In our r²SCAN tests, work functions were 0.2 eV too low on average and up to 0.7 (37 faces of 16 crystals), and five elements' mean surface energies within 21% of measurement; compounds' are untested."}, "notes": ["The surface stress is rough: in our test on one face of a metal, it went from 0.8 to 1.9 N/m with the mesh and the thickness.", "The cut breaks 16.6 In–In (3.34 Å), 11.0 Sr–In (3.34 Å) and 5.5 Ir–In (2.78 Å) bonds per nm², for the two new faces together.", "The slab's two sides differ, so its energy and stress are their means, and any pair of numbers is in the order of the terminations.", "The slab is bare and stoichiometric. A learned potential (PET-OMat) chose its cut and starting positions, from which r²SCAN relaxed it, with its middle held. A reconstruction may have been missed, and no other thickness was tried.", "The values leave out spin–orbit coupling."], "structure": {"cell": {"a": 4.728, "c": 7.658}, "sites": [["Sr", "1a", 0, 0, 0], ["Ir", "1b", 0, 0, 0.5], ["In", "1c", 0.5, 0.5, 0], ["In", "4i", 0, 0.5, 0.3078]], "relaxed_in": "r²SCAN", "starting_structure": "a calculated one from the Alexandria database", "slab": {"atoms": 21, "thickness_A": 14.2, "surface_cell": {"a": 4.73, "b": 7.66, "gamma": 90.0}}}, "values": {"mean_surface_energy_J_per_m2": 0.82, "work_function_eV": [4.27, 3.4], "mean_tensile_surface_stress_averaged_over_directions_N_per_m": 1.0, "outer_atoms_move_out_from_slab_middle_A": [{"In": 0.06}, {"Sr": 0.3, "Ir": -0.22, "In": 0.05}]}, "ground_state": {"method": "r²SCAN", "program": "dft", "energy_above_hull_meV_per_atom": 28, "magnetic_order": "none"}, "notes_on_the_results": {"notes": ["Another cut of this face gives 0.84 J/m²."]}, "run_times": {"this_property": ["The learned potential PET-OMat, first guess at the structure, which DFT may not use (7 atoms): 12 s on 4 vCPUs (AMD EPYC).", "The learned potential PET-OMat, screening and relaxations of candidate slabs, 3 runs (at most 112 atoms): from 78 s (1 face) to 5.7 min (13 faces) on 16 vCPUs (AMD EPYC), summing to 8.3 min.", "r²SCAN relaxation in a fixed cell, 5 runs (cell with vacuum): from 35 s (14 atoms, 64 k-points, 4 steps) to 4.0 min (56 atoms, 20 k-points, 7 steps) on 16 vCPUs (Intel Xeon), summing to 8.8 min.", "r²SCAN single point, 4 runs: from 26 s (7 atoms, 1,296 k-points) to 1.7 min (7 atoms, 1,428 k-points) on 4 vCPUs (Intel Xeon), summing to 4.3 min.", "r²SCAN single point, 6 runs: from 31 s (14 atoms, 672 k-points) to 2.4 min (56 atoms, 42 k-points, cell with vacuum) on 16 vCPUs (Intel Xeon), summing to 8.1 min.", "Together these used 7.0 vCPU-hours.", "These runs were for 5 cuts of its faces together."]}}